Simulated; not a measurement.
{"formula": "YRhSb", "space_group": "Pnma", "property": "Bader charges", "method": {"name": "r²SCAN, with Bader's analysis of the density", "program": "our DFT code", "known_error": "In our tests on over 100 crystals, our DFT code's and VASP's mean charges of an element differed by 0.01 e in the median, and by about 0.3 e at most, in perchlorates, where our DFT code's match a calculation with all the electrons."}, "notes": ["A Bader charge is not an oxidation state: in a salt it's usually smaller, and in an alloy it also counts how the atoms share the space.", "Our own script averages the atoms' charges, and gives any maximum of the density on a bond between two like atoms of a non-metal or metalloid to those atoms.", "Electrons between the atoms, as in an electride, count as an atom's unless the density has a maximum there.", "The values leave out spin–orbit coupling."], "structure": {"cell": {"a": 7.175, "b": 4.531, "c": 7.824}, "sites": [["Y", "4c", 0.009, 0.25, 0.2021], ["Rh", "4c", 0.3061, 0.25, 0.9174], ["Sb", "4c", 0.1947, 0.25, 0.5917]], "relaxed_in": "r²SCAN", "starting_structure": "a calculated one from the Open Quantum Materials Database"}, "values": {"mean_charges_e": {"Y": 1.7, "Rh": -1.17, "Sb": -0.53}, "mean_basin_volumes_Å3": {"Y": 15.6, "Rh": 23.0, "Sb": 25.0}}, "ground_state": {"method": "r²SCAN", "program": "our DFT code", "energy_above_hull_meV_per_atom": 0, "magnetic_order": "none"}, "run_times": {"this_property": ["Our DFT code, r²SCAN single point with Bader charges (12 atoms, 360 k-points): 12 s on 16 vCPUs (AMD EPYC)."]}}